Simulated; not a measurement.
{"formula": "Ag3HfF7", "space_group": "Cm", "property": "quasiparticle band gap", "method": {"name": "G₀W₀ from r²SCAN with the DFT code's correction for the incomplete basis, without phonons or spin–orbit coupling, but for the values that name the coupling", "program": "The DFT code, with the basis correction from", "known_error": "In our tests on 29 compounds of Ag, G₀W₀ from r²SCAN with the basis correction and the self-energy's diagonal alone missed 16 measured band gaps by 0.2 eV on average (by 7% in the median) and by 0.4 at worst, and was too wide in 4 and too narrow in 12. It lay from 0.27 eV below to 0.70 eV above the 13 measured optical gaps, which excitons can lower, and differed from them by 9% in the median. Spin–orbit coupling was included in those tests. We have no test on halides of early transition metals."}, "notes": ["For the gap with spin–orbit coupling, each band edge is moved as the coupling moves it in r²SCAN.", "Excitons absorb light below this gap: in our calculations on halides by 0.1 eV in a network with a narrow gap, as in PbI₂, and by 0.5 to 2.3 eV where the gap is wide or the complexes are separate, as in NaCl, LiF and Cs₂TiBr₆.", "Coordinates of k are in the reciprocal axes of the conventional cell."], "caution": "Some of these results are doubtful; see the notes after them.", "values": {"band_gap_eV": 4.83, "gap_type": "indirect, but nearly direct", "valence_top_at": "zone-boundary point k = (0.5, 0.5, −0.5)", "conduction_bottom_at": "Γ", "least_direct_gap_eV": 4.85, "least_direct_gap_at": "Γ", "numerical_error_eV": 0.31, "quasiparticle_weight_at_valence_top": 0.76, "quasiparticle_weight_at_conduction_bottom": 0.84, "gap_between_the_same_states_in_r²SCAN_eV": 2.09, "gap_between_the_same_states_with_bare_exchange_eV": 12.3, "band_gap_with_spin_orbit_eV": 4.75, "least_direct_gap_with_spin_orbit_eV": 4.77}, "structure": {"cell": {"a": 7.723, "b": 7.587, "c": 6.26, "beta": 119.99}, "sites": [["Ag", "2a", 0, 0, 0], ["Ag", "4b", 0.0086, 0.2142, 0.6043], ["Hf", "2a", 0.5547, 0, 0.1056], ["F", "2a", 0.3402, 0, 0.2049], ["F", "2a", 0.6288, 0, 0.8291], ["F", "2a", 0.8664, 0, 0.2779], ["F", "4b", 0.1432, 0.2883, 0.3343], ["F", "4b", 0.364, 0.1878, 0.8619]], "relaxed_in": "r²SCAN", "starting_structure": "a calculated one from the Alexandria database"}, "ground_state": {"method": "r²SCAN", "program": "dft", "energy_above_hull_meV_per_atom": 14, "band_gap_eV": 2.04, "band_gap_with_spin_orbit_eV": 1.95, "magnetic_order": "none"}, "notes_on_the_results": {"notes": ["Other k-points, in another valley or along a flat band, lie so near an edge in energy that whether the gap is direct is too close to tell. Taken at face value, the valence band is 0.01 eV lower at Γ than at the zone-boundary point k = (0.5, 0.5, −0.5).", "In r²SCAN the valence-band top is at the zone-boundary point k = (0, 1, 0), where G₀W₀'s band is too near its own top to tell which is higher.", "On 32 k-points, with the screening and the empty bands cut off at 100 eV, G₀W₀'s gap is an unconverged 4.06 eV between the final edge states. Extrapolating the mesh, from 16 and 32 points, changes that by −0.01 eV. The DFT code's own correction for the incomplete basis, taken from two further runs on that finer mesh, one without it and one with it and with the program's own choice of bands and screening cutoff, changes it by +0.78 eV. An edge lies between the mesh's points, where the correction is interpolated. The numerical error is about ±0.31 eV, mostly from the basis. The basis's share of that error isn't measured for this crystal, but is taken as 40% of the correction, and at least 0.25 eV.", "G₀W₀ more than doubles r²SCAN's gap, so it depends more than usual on that start. In our tests on 14 such crystals (with an extrapolated basis), a start from HSE06 gave 0.1 to 1.3 eV more, with a median of 0.45.", "The compact d levels of Ag converge very slowly with the basis in GW, so where they form a band edge, the gap rests on the DFT code's correction for that basis, and may be off by a few tenths of an eV.", "As is usual, this G₀W₀ takes only the self-energy's diagonal, and linearises the quasiparticle equation. The weights Z are from the runs without the basis correction.", "The DFT code gives the quasiparticle levels and their correction for the basis, and our own scripts extrapolate them in k-points and interpolate them onto a denser mesh of k-points."]}, "run_times": {"this_property": ["G₀W₀@r²SCAN quasiparticle energies with their ground state (11 atoms, 16 k-points, 427 bands, 100 eV screening cutoff): 45 s on 4 vCPUs (Intel Xeon).", "G₀W₀@r²SCAN quasiparticle energies with their ground state (11 atoms, 32 k-points, 427 bands, 100 eV screening cutoff): 33 s on 16 vCPUs (Intel Xeon).", "r²SCAN single point with band energies, 2 runs (11 atoms, 60 k-points): 8 s (bands at 1 k-point) and 17 s (bands at 11 k-points) on 4 vCPUs.", "G₀W₀@r²SCAN quasiparticle energies without the basis correction, with their ground state (11 atoms, 32 k-points, 427 bands, 100 eV screening cutoff): 2.8 min on 4 vCPUs (Intel Xeon).", "G₀W₀@r²SCAN quasiparticle energies with the basis correction, with their ground state (11 atoms, 32 k-points, 305 bands, 101 eV screening cutoff): 3.5 min on 4 vCPUs (Intel Xeon).", "r²SCAN+SOC single point with band energies (11 atoms, 60 k-points, with a search for the band edges over many further k-points): 31 s on 16 vCPUs (Intel Xeon).", "Together these used 47 vCPU-minutes."]}}